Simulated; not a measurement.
{"formula": "GdCuSn", "space_group": "P6_3mc", "property": "electric field gradients and quadrupole couplings", "method": {"name": "r²SCAN", "program": "dft", "known_error": "In our tests on 74 crystals, none a known magnet or with a U, 83 quadrupole couplings lay typically 10% from the measured ones, but small ones can be far off, and in four salts with nearly degenerate d orbitals Fe's Mössbauer splittings were mostly 1.6 to 3 times too large."}, "notes": ["The gradients are for atoms at rest. Vzz is the tensor's principal value of largest size. A coupling is the size of eQVzz/h, for the isotope's tabulated quadrupole moment Q (Stone, IAEA, INDC(NDS)-0833, 2021).", "Spin–orbit coupling is left out, which can move the gradients at and beside Gd and Sn. In our tests it moved some heavy elements' by next to nothing, and Bi's in Bi₂Se₃ by over half.", "The gradient at Gd is less sure than the known error says: in our tests on three metals, Gd's was 0.4 to 1.6 times the measured one.", "The gradients are those of the magnetic state, whose order, uneven filling of the orbitals or slight distortion can give a site a gradient or an asymmetry that the structure's symmetry forbids. Where it makes a site's atoms differ, the largest is given. An NQR line leaves out the hyperfine field of that order, which would split it.", "The remaining notes are on the crystal's structure and ground state.", "A real form can lie above another if it is made at high pressure or temperature. DFT can also misrank two forms, as r²SCAN puts rutile above anatase, and hcp Co above bcc.", "r²SCAN can choose the wrong magnetic order in a metal."], "caution": "Some of these results are doubtful; see the notes after them.", "structure": {"cell": {"a": 4.539, "c": 7.38}, "sites": [["Gd", "2a", 0, 0, 0], ["Cu", "2b", "1/3", "2/3", 0.1818], ["Sn", "2b", "1/3", "2/3", 0.7688]], "relaxed_in": "r²SCAN", "starting_structure": "a calculated one from the Materials Project"}, "values": {"sites": {"Gd": {"Vzz_1e21_V_per_m2": -3.01, "asymmetry": 0.0, "isotope": "155Gd", "quadrupole_coupling_size_MHz": 92.6, "highest_NQR_line_MHz": 46.3}, "Cu": {"Vzz_1e21_V_per_m2": 0.8, "asymmetry": 0.08, "Vzz_axis": "along c", "isotope": "63Cu", "quadrupole_coupling_size_MHz": 4.28, "highest_NQR_line_MHz": 2.14}, "Sn": {"Vzz_1e21_V_per_m2": 7.79, "asymmetry": 0.02}}}, "ground_state": {"method": "r²SCAN", "program": "dft", "energy_above_hull_meV_per_atom": 6, "magnetic_order": "antiferromagnetic"}, "notes_on_the_results": {"notes": ["Among the atoms of Cu, Vzz lies along 2 different directions.", "By Löwdin's projections, Cu's d orbitals hold 9.72 electrons, and dxy + dx²−y² − (dxz + dyz)/2 − dz² is −0.05, with z along the axis of Vzz. These counts move charge from anions to cations, so they compare only between sites with like neighbours, and to about 0.03 electron. A positive imbalance makes Vzz more positive, but uneven p orbitals, which aren't counted, often outweigh it.", "At Gd and Sn, a coarser mesh of k-points may change the gradient by up to a quarter, or by 0.04 × 10²¹ V/m² where it is small.", "The remaining notes are on the crystal's structure and ground state.", "The crystal lies 6 meV per atom above another structure of this formula, one built by analogy with a form of GdAuSn, in space group F-43m."]}, "run_times": {"this_property": ["r²SCAN single point with electric field gradients, 2 runs (12 atoms, spin-polarised): 66 s (320 k-points) and 87 s (672 k-points) on 16 vCPUs (AMD EPYC).", "r²SCAN single point (12 atoms, 504 k-points, spin-polarised): 80 s on 16 vCPUs (AMD EPYC).", "Together these used 62 vCPU-minutes."]}}